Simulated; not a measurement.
{"formula": "Zn2MoO4(SeO3)", "space_group": "P2_1", "property": "each d shell's own U and V, and the gap and moments with them", "method": {"name": "linear response for U and V, starting from the crystal as relaxed in r²SCAN", "program": "dft", "settings": {"element": "Mo"}, "run_in": "PBEsol+U+V", "as_run": ["The DFT code calculated U and V by linear response in PBEsol, without spin and with no atom moved, and repeated that until they were self-consistent."], "by_quantity": ["band gap: PBEsol with its own U and V"], "in_general": "U, the repulsion within a d shell, and V, that with the ligands' p shells, come from their occupations' response to shifted levels, self-consistently in PBEsol, on the ground state's structure and magnetic order. A U belongs to its functional and orbitals, here the 2+ ions'. Gaps missed measured ones by 0.7 eV on average. A 3d oxide's valence top can be falsely O p, as in LiCoO₂. The DFT code calculates the states, their responses and each U and V. Our own scripts take means, gaps and orbitals' shares from its outputs, and the middle of any V that it gives only as a range.", "caveats": ["U and V are calculated, but the orbitals on which they act were chosen here partly for giving gaps nearer to some measured ones, perhaps including this crystal's."]}, "notes": ["The DFT code calculated U and V by linear response in PBEsol, without spin and with no atom moved, and repeated that until they were self-consistent."], "values": {"mean_U_by_linear_response_in_eV": 3.99, "mean_V_to_the_ligands_by_linear_response_in_eV": 1.31, "band_gap_by_PBEsol+U+V_in_eV": 4.19, "largest_moment_of_an_atom_by_PBEsol+U+V_in_μB": 0, "d_share_of_the_valence-band_top_by_PBEsol+U+V_in_%": 0}, "structure": {"cell": {"a": 5.146, "b": 8.321, "c": 7.228, "beta": 98.66}, "sites": [["Zn", "2a", 0.0345, 0, 0.2726], ["Zn", "2a", 0.4394, 0.1767, 0.9853], ["Mo", "2a", 0.4272, 0.665, 0.4836], ["Se", "2a", 0.0391, 0.8783, 0.8854], ["O", "2a", 0.1664, 0.3426, 0.9512], ["O", "2a", 0.2043, 0.6993, 0.8799], ["O", "2a", 0.2206, 0.514, 0.5517], ["O", "2a", 0.2522, 0.846, 0.4498], ["O", "2a", 0.2594, 0.9773, 0.0489], ["O", "2a", 0.2946, 0.1869, 0.338], ["O", "2a", 0.478, 0.109, 0.7327]], "relaxed_in": "r²SCAN", "starting_structure": "a measured one from the Crystallography Open Database"}, "notes_on_the_results": {"notes": ["U: Mo 3.99 eV. V: Mo–O 1.26 eV at 1.75 Å and 1.38 eV at 1.79 Å, with 1.26 to 1.33 eV at lengths between.", "Raising the d levels of one Mo atom drives electrons out of its shell at 0.444 per eV with the potential held, and at 0.162 once the other electrons have responded. U is roughly the difference of those two rates' reciprocals.", "Occupations of the natural d orbitals, out of 1: Mo, 3.88 electrons, 0.39 × 5 of each spin.", "Band gap: U and V give 4.19 eV, the same U alone gives 3.82 eV, and plain PBEsol gives 3.73 eV.", "Within 0.3 eV of the k-mesh's band edges, the valence band is 83% O p and 15% other orbitals, and the conduction band 35% Mo d, 23% O p, 17% Se p and 25% other orbitals. Here d is counted on the 2+ ions' orbitals, and the other orbitals are all the rest, such as s bands and the other cations' empty shells."]}, "run_times": {"this_calculation": ["PBEsol+U+V self-consistent Hubbard parameters by DFPT with ground states and bands (22 atoms, 6 k-points, 6-point q-mesh): 6.2 min on 16 vCPUs (AMD EPYC)."]}}